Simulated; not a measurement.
{"formula": "Na3LaNd2Te6", "space_group": "C2/m", "property": "relaxed structure and formation energy", "method": {"name": "r²SCAN+rVV10", "program": "our DFT code"}, "notes": ["A learned potential took the relaxation's first steps, and DFT finished it. No distortion of lower symmetry was looked for, except any that an order of spins or orbitals brings, so the crystal may be unstable against one.", "The values with spin–orbit coupling rest on a further run, with no atom moved. All the others leave it out. In our tests on six compounds, our DFT code and VASP differed by 0.01 eV per atom on average in the coupling's effect on the formation energy.", "The hull is built from a list of measured and predicted phases of these elements, in the same method. Most of those were relaxed by a learned potential and then loosely by DFT, which in a few left the potential's cell as it was.", "A label such as Na1 counts that element's sites, in the structure's order.", "The formation energy is relative to bcc Na, double hcp La, double hcp Nd and trigonal Te.", "Our list of phases has no other structure of this formula, so none was compared.", "Nd is calculated as trivalent, with its 4f electrons held in the core, so their moment and levels are left out. Its PAW file is pslibrary's, regenerated with an added f projector that was set by agreement with VASP.", "Holding 4f in the core leaves false steps in formation energy from one lanthanide to the next. The energy above the hull mostly cancels these steps. A frozen 4f shell overstates the lanthanides' contraction. In our r²SCAN tests against measured cells, insulators' volumes were typically 2% too large with Pr or Nd and 1 to 2% too small with Dy to Tm, against 0.5% too large with Y, La or Lu.", "The gap in r²SCAN+rVV10 is typically 20 to 30% too narrow, by our tests.", "With spin–orbit coupling a gap in r²SCAN+rVV10 is usually too narrow, so it needn't be nearer the real one than the gap without.", "Its values with spin–orbit coupling are our DFT code's without it, plus the changes that VASP finds in r²SCAN, since our DFT code can't add it with our PAW files that hold 4f electrons in the core."], "values": {"formation_energy_eV_per_atom": -1.601, "energy_above_hull_meV_per_atom": 0, "band_gap_eV": 1.53, "gap_is_direct": false, "least_direct_gap_eV": 1.95, "density_g_per_cm3": 5.25, "volume_Å3_per_atom": 33.25, "magnetic_order_without_4f_moments": "none", "formation_energy_with_spin_orbit_eV_per_atom": -1.588, "band_gap_with_spin_orbit_eV": 1.25, "least_direct_gap_with_spin_orbit_eV": 1.83, "dimensions_of_bonding": 3, "is_polar": false, "nearest_neighbours_Å": {"Nd–Te": 3.18, "Na–Te": 3.21, "La–Te": 3.22}, "neighbours": {"Na1": "6 Te (2 at 3.21 and 4 at 3.25 Å) [NaTe₆ octahedron]", "Na2": "6 Te (2 at 3.23, 2 at 3.24 and 2 at 3.25 Å) [NaTe₆ octahedron]", "La": "6 Te at 3.22 Å [LaTe₆ octahedron]", "Nd": "6 Te at 3.18 Å [NdTe₆ octahedron]", "Te1": "2 Nd at 3.18 Å, 3 Na (1 at 3.21 and 2 at 3.24 Å) and 1 La at 3.22 Å", "Te2": "2 Nd at 3.18 Å, 1 La at 3.22 Å and 3 Na (1 at 3.23 and 2 at 3.25 Å)"}, "lowest_mixture_of_other_formulas": [{"formula": "NaNdTe2", "space_group": "R-3m", "share_of_atoms": 0.667, "formation_energy_eV_per_atom": -1.579, "structure_is_by_analogy": true}, {"formula": "NaLaTe2", "space_group": "R-3m", "share_of_atoms": 0.333, "formation_energy_eV_per_atom": -1.645, "structure_is_by_analogy": true}], "energy_above_that_mixture_meV_per_atom": 0}, "structure": {"cell": {"a": 7.878, "b": 13.65, "c": 7.872, "beta": 109.48}, "sites": [["Na", "2a", 0, 0, 0], ["Na", "4g", 0, 0.3344, 0], ["La", "2d", 0, 0.5, 0.5], ["Nd", "4h", 0, 0.1668, 0.5], ["Te", "4i", 0.244, 0, 0.7443], ["Te", "8j", 0.25, 0.3313, 0.7441]], "relaxed_in": "r²SCAN+rVV10", "before_relaxation": {"source": "a calculated one from the Alexandria database", "space_group": "C2/m", "cell": {"a": 7.94, "b": 13.754, "c": 7.996, "beta": 109.34}, "sites": [["Na", "2a", 0, 0, 0], ["Na", "4g", 0, 0.3337, 0], ["La", "2d", 0, 0.5, 0.5], ["Nd", "4h", 0, 0.1667, 0.5], ["Te", "4i", 0.2431, 0, 0.7403], ["Te", "8j", 0.2485, 0.3315, 0.74]]}}, "notes_on_the_results": {"notes": ["Through its 6 Te, each Na shares edges with 6 Na, 2 La and 4 Nd, and corners with 2 La and 4 Nd. Through its 6 Te, La shares edges with 6 Na and 6 Nd, and corners with 6 Na. Through its 6 Te, Nd shares edges with 6 Na, 3 La and 3 Nd, and corners with 6 Na.", "No moments survive from a start with parallel spins.", "The band gap is indirect, from Γ to the zone-boundary point k = (0, 1, 0). The least direct gap lies at a point near k = (0, 0.79, 0). Here k is in the reciprocal axes of the conventional cell.", "In VASP's r²SCAN, the gap with spin–orbit coupling is 1.28 eV, against 1.56 eV without it. Its band edges weren't searched for again with spin–orbit coupling, so its gap with that may be too wide."], "on_the_method": {"known_error": "On compounds with a large volume per atom in our tests, it missed measured formation enthalpies by 0.06 eV per atom and volumes by 1.7% on average. Its competing phases and elements may have used any of our builds. Put on one zero, their energies agreed within 0.13 meV per atom in nine of ten, but about one magnetic run in fifty ended in another state."}}, "run_times": {"relaxation_and_ground_state": ["The learned potential PET-OMat, first guess at the structure, which DFT may not use (12 atoms): 10 s on 4 vCPUs (Intel Xeon).", "Our DFT code, r²SCAN+rVV10 single point (12 atoms, 3×3×3 k-mesh, spin-polarised): 29 s on 4 vCPUs (Intel Xeon).", "Our DFT code, r²SCAN+rVV10 single point (12 atoms, 96 k-points): 9 s on 16 vCPUs (Intel Xeon).", "Our DFT code, r²SCAN+rVV10 relaxation (12 atoms, 3×3×3 k-mesh, 5 steps): 12 s on 16 vCPUs (Intel Xeon).", "Our DFT code, r²SCAN+rVV10 single point with band energies, 2 runs (12 atoms, 3×3×3 k-mesh): 14 s (bands at 52 k-points) and 21 s (bands at 80 k-points) on 16 vCPUs (Intel Xeon).", "Our DFT code, r²SCAN+rVV10 single point with band energies (12 atoms, 3×3×3 k-mesh, bands at 15 k-points): 21 s on 4 vCPUs (Intel Xeon)."]}}